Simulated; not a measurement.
{"formula": "Li2BaSiS4", "space_group": "I-42m", "property": "relaxed structure and formation energy", "method": {"name": "r²SCAN", "program": "dft", "known_error": "On compounds other than oxides and halides in our tests, it missed measured formation enthalpies by 0.06 eV per atom and volumes by 1.6% on average. Its competing phases and elements may have used any of our builds. Put on one zero, their energies agreed within 0.13 meV per atom in nine of ten, but about one magnetic run in fifty ended in another state."}, "notes": ["A learned potential took the relaxation's first steps, and DFT finished it. No distortion of lower symmetry was looked for, except any that an order of spins or orbitals brings, so the crystal may be unstable against one.", "The hull is built from a list of measured and predicted phases of these elements, in the same method. Most of those were relaxed by a learned potential and then loosely by DFT, which in a few left the potential's cell as it was.", "The formation energy is relative to bcc Li, bcc Ba, diamond Si and orthorhombic S₈.", "Our list of phases has no other structure of this formula, so none was compared.", "The gap in r²SCAN is typically 20 to 30% too narrow, by our tests."], "values": {"formation_energy_eV_per_atom": -1.596, "energy_above_hull_meV_per_atom": 0, "cohesive_energy_eV_per_atom": 4.31, "band_gap_eV": 3.12, "gap_is_direct": true, "least_direct_gap_eV": 3.12, "density_g_per_cm3": 2.9, "volume_Å3_per_atom": 22.01, "magnetic_order": "none", "dimensions_of_bonding": 3, "is_polar": false, "nearest_neighbours_Å": {"Si–S": 2.13, "Li–S": 2.53, "Ba–S": 3.18}, "neighbours": {"Li": "4 S at 2.53 Å [LiS₄, with angles of 96 and 144°]", "Ba": "8 S (4 at 3.18 and 4 at 3.30 Å) [BaS₈ triangular dodecahedron]", "Si": "4 S at 2.13 Å [SiS₄ tetrahedron]", "S": "1 Si at 2.13 Å, 2 Li at 2.53 Å and 2 Ba at 3.18 and 3.30 Å"}, "shortest_distances_of_other_pairs_Å": {"Li–Ba": 3.87, "Li–Si": 3.87}, "lowest_mixture_of_other_formulas": [{"formula": "Li4SiS4", "space_group": "P-42_1c", "share_of_atoms": 0.562, "formation_energy_eV_per_atom": -1.344, "structure_is_by_analogy": true}, {"formula": "Ba2SiS4", "space_group": "P2_1/m", "share_of_atoms": 0.438, "formation_energy_eV_per_atom": -1.898, "structure_is_by_analogy": true}], "energy_above_that_mixture_meV_per_atom": -9}, "structure": {"cell": {"a": 6.603, "c": 8.078}, "sites": [["Li", "4d", 0, 0.5, 0.25], ["Ba", "2a", 0, 0, 0], ["Si", "2b", 0, 0, 0.5], ["S", "8i", 0.1863, 0.1863, 0.3471]], "relaxed_in": "r²SCAN", "before_relaxation": {"source": "a calculated one, made by putting other elements into a structure from the Materials Project or the Crystallography Open Database and relaxing it with the learned potential PET-OMat", "space_group": "I-42m", "cell": {"a": 6.603, "c": 8.204}, "sites": [["Li", "4d", 0, 0.5, 0.25], ["Ba", "2a", 0, 0, 0], ["Si", "2b", 0, 0, 0.5], ["S", "8i", 0.1863, 0.1863, 0.347]]}}, "notes_on_the_results": {"notes": ["Through its 4 S, Li shares edges with 4 Ba, and corners with 4 Li (Li–S–Li 134°) and 4 Si. Through its 8 S, Ba shares edges with 8 Li and 2 Si, and corners with 8 Ba and 4 Si. Through its 4 S, Si shares edges with 2 Ba, and corners with 8 Li and 4 Ba.", "The relaxed crystal is itself among the listed phases, one from Alexandria.", "No moments survive from a start with parallel spins.", "The band gap is direct, at the zone-boundary point k = (0, 0, 1). Here k is in the reciprocal axes of the conventional cell."]}, "run_times": {"relaxation_and_ground_state": ["The learned potential PET-MAD, first guess at the structure, which DFT may not use (8 atoms): 13 s on 4 vCPUs (AMD EPYC).", "r²SCAN single point, 2 runs (8 atoms): 9 s (6×6×6 k-mesh) and 10 s (75 k-points, spin-polarised) on 4 vCPUs (Intel Xeon).", "r²SCAN relaxation (8 atoms, 75 k-points, 4 steps): 5 s on 4 vCPUs (AMD EPYC 9R45).", "r²SCAN single point with band energies, 2 runs (8 atoms, 75 k-points): 6 s (bands at 10 k-points) and 16 s (bands at 59 k-points) on 4 vCPUs (Intel Xeon).", "Together these used 3.9 vCPU-minutes."]}}